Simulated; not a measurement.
{"formula": "C4H14N3O12S2Tb", "space_group": "P-1", "property": "Bader charges", "method": {"name": "r²SCAN+rVV10, with Bader's analysis of the density", "program": "our DFT code", "known_error": "In our tests on ten compounds of lanthanides with 4f in the core, our DFT code's charge on the lanthanide was 0.03 to 0.08 e higher than VASP's, and no other element's differed by more."}, "notes": ["Sites are numbered by element in the order of the structure's list, and are given only where an element's atoms differ by 0.05 e or more.", "A Bader charge is not an oxidation state: in a salt it's usually smaller, and in an alloy it also counts how the atoms share the space.", "Our own script averages the atoms' charges, and gives any maximum of the density on a bond between two like atoms of a non-metal or metalloid to those atoms.", "The remaining notes are on the crystal's structure and ground state.", "Tb is calculated as trivalent, with its 4f electrons held in the core, so their moment and levels are left out. Its PAW file is pslibrary's, regenerated with an added f projector that was set by agreement with VASP.", "Tb's filled 4f level can really lie above the anions' bands, and narrow the gap greatly.", "The gap in r²SCAN+rVV10 is usually too narrow, unless a real 4f level lies inside it."], "caution": "The crystal's structure or ground state is in some doubt; see the notes after the results.", "values": {"mean_charges_e": {"N": 0.89, "H": 0.18, "Tb": 2.29, "C": -0.2, "O": -0.76, "S": 1.25}, "charges_of_unlike_sites_e": {"H1": 0.11, "H2": 0.13, "H3": 0.09, "H4": 0.1, "H5": 0.07, "H6": 0.09, "H7": 0.1, "H8": 0.11, "H9": 0.09, "H10": 0.07, "H11": 0.65, "H12": 0.12, "H13": 0.09, "H14": 0.64, "O1": -0.61, "O2": -0.6, "O3": -0.62, "O4": -0.51, "O5": -0.48, "O6": -0.6, "O7": -0.61, "O8": -1.35, "O9": -0.49, "O10": -1.26, "O11": -1.36, "O12": -0.63}, "mean_basin_volumes_Å3": {"N": 5.8, "H": 5.4, "Tb": 13.1, "C": 10.8, "O": 15.6, "S": 15.6}}, "structure": {"cell": {"a": 7.885, "b": 7.799, "c": 13.814, "alpha": 74.25, "beta": 84.42, "gamma": 66.16}, "sites": [["N", "2i", 0.0216, 0.0763, 0.1089], ["N", "2i", 0.1141, 0.7931, 0.5963], ["N", "2i", 0.3681, 0.355, 0.869], ["H", "2i", 0.012, 0.6745, 0.1047], ["H", "2i", 0.0658, 0.3118, 0.7112], ["H", "2i", 0.0665, 0.4333, 0.3404], ["H", "2i", 0.1101, 0.4154, 0.157], ["H", "2i", 0.103, 0.6121, 0.3853], ["H", "2i", 0.2365, 0.5322, 0.068], ["H", "2i", 0.2294, 0.2685, 0.5], ["H", "2i", 0.2857, 0.8219, 0.3906], ["H", "2i", 0.3075, -0.0311, 0.2703], ["H", "2i", 0.2786, 0.4022, 0.5735], ["H", "2i", 0.3983, 0.9438, 0.9078], ["H", "2i", 0.4247, 0.3333, 0.47], ["H", "2i", 0.4732, 0.7221, 0.3091], ["H", "2i", 0.4672, 0.7285, 0.9717], ["Tb", "2i", 0.2958, 0.7589, 0.7764], ["C", "2i", 0.0669, 0.5783, 0.3206], ["C", "2i", 0.1384, 0.5459, 0.1294], ["C", "2i", 0.3372, 0.2936, 0.5304], ["C", "2i", 0.3832, 0.8508, 0.3334], ["O", "2i", 0.0473, 0.0286, 0.8268], ["O", "2i", 0.0248, 0.8321, 0.6744], ["O", "2i", 0.055, 0.7425, 0.8967], ["O", "2i", 0.0387, 0.7921, 0.5232], ["O", "2i", 0.1514, 0.0084, 0.0566], ["O", "2i", 0.2852, 0.4451, 0.7849], ["O", "2i", 0.2871, 0.7517, 0.599], ["O", "2i", 0.3413, 0.0328, 0.6952], ["O", "2i", 0.3944, 0.1871, 0.9096], ["O", "2i", 0.4233, 0.813, 0.9051], ["O", "2i", 0.4027, 0.3851, 0.2688], ["O", "2i", 0.4246, 0.4513, 0.9103], ["S", "2i", 0.241, 0.5803, 0.2281], ["S", "2i", 0.476, 0.068, 0.6124]], "relaxed_in": "r²SCAN+rVV10", "starting_structure": "a measured one from the Crystallography Open Database"}, "ground_state": {"method": "r²SCAN+rVV10", "program": "our DFT code", "energy_above_hull_meV_per_atom": 503, "magnetic_order_without_4f_moments": "none"}, "notes_on_the_results": {"notes": ["The remaining notes are on the crystal's structure and ground state.", "The crystal's relaxation moved far from the starting structure."]}, "run_times": {"this_property": ["Our DFT code, r²SCAN+rVV10 single point with Bader charges (72 atoms, 60 k-points): 71 s on 16 vCPUs (Intel Xeon)."]}}